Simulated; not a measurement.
{"material": "amorphous Al₅₂Hf₂₄Zr₁₆Ti₈ oxide", "family": "amorphous high-κ oxides", "design": {"base": "Al", "second": "Hf", "second_percent": 24, "third": "Ti", "third_percent": 8, "fourth": "Zr", "fourth_percent": 16, "nitrogen": 0}, "nominal_atomic_percent": {"Al": 18.98, "Hf": 8.76, "O": 63.5, "Ti": 2.92, "Zr": 5.84}, "method": "One cell of this glass, which learned potentials quenched from the melt and DFT then relaxed. One cell's values scatter about the glass's. Springs kept the hot anions from pairing. So fast a quench leaves more disorder than a real glass has, and the composition may really crystallise or unmix. VASP then calculated the cells in r²SCAN+rVV10 at one k-point, without spin. A learned potential proposes how the ions follow a strain or a field, and directions in which it slides are pinned. That can leave one cell's modulus a fifth too high. The moduli are Voigt's averages, an upper bound. Neighbours are counted within 1.32 times the cation's usual distance to its three nearest anions, and their means are over the cations. The mean bond length averages each kind of bond's median. The formation energy is from the elements' crystals and molecules, with no correction. The electrons' responses are plain r²SCAN's. The spectrum is of independent electrons on a finer mesh, with the empty bands raised by HSE06's shift. Tauc's line is fitted where α is 30,000 to 200,000 per cm, and no gap is given where it ends well below the cells' lowest transitions. The index is at 633 nm, from ε∞ in a finite field, with that spectrum's dispersion.", "check_against_measurements": {"summary": "Against measurements on dense films and bulk glasses of oxides and oxynitrides, this method's mean error, and its root-mean-square error in a change, were: density 1% low and 5% (45 cases); Young's modulus 18% low and 21% (29 cases); index 1% high and 3% (34 cases); dielectric constant κ 3% low and 37% (76 cases); Tauc gap 13% low and 23% (31 cases, and 1 with no value). Over amorphous materials of all sorts, they were 1% high and 2% for 50 bond lengths, and 1% high and 13% for 53 coordination numbers. No formation energy or thermal conductivity was compared.", "properties": {"density": {"bar": "met", "least_change_taken_as_resolved": "12%"}, "Young's modulus": {"bar": "missed, with an error in a change of 21% (23% among films), against a bar of 11% and 64% for predicting no change", "least_change_taken_as_resolved": "26%"}, "refractive index": {"bar": "missed, with an error in a change of 4.1% among films, against a bar of 3.5% and 19% for predicting no change", "least_change_taken_as_resolved": "7%"}, "dielectric constant κ": {"bar": "missed, with an error in a change of 37% (45% among films), against a bar of 15% and 90% for predicting no change", "least_change_taken_as_resolved": "57%"}, "Tauc gap": {"bar": "missed, with an error in a change of 23%, against a bar of 9% and 39% for predicting no change", "least_change_taken_as_resolved": "26%"}, "mean bond length": {"bar": "missed, with an error in a change of 2.7% among films, against a bar of 2% and 22% for predicting no change", "least_change_taken_as_resolved": "4%"}, "mean coordination number": {"bar": "missed, with an error in a change of 13% (15% among films), against a bar of 10% and 69% for predicting no change", "least_change_taken_as_resolved": "17%"}}}, "atoms_in_the_cell": {"Al": 20, "Hf": 9, "O": 66, "Ti": 3, "Zr": 6}, "density_g_per_cm3": 5.027, "youngs_modulus_gpa": 118.917, "mean_coordination": 5.211, "mean_bond_length_angstrom": 1.961, "formation_energy_ev_per_atom": -3.392, "bulk_modulus_gpa": 97.14, "shear_modulus_gpa": 45.879, "failures": [], "structure_from_the_learned_potential": {"cubic_cell_side_angstrom": 10.914, "positions_angstrom": {"Al": [[8.839, 0.37, 10.904], [2.648, 5.045, 2.592], [7.448, 10.188, 8.346], [8.235, 7.306, 9.126], [2.772, 1.59, 7.134], [3.271, 0.205, 1.796], [9.694, 2.127, 2.304], [1.963, 4.019, 9.074], [0.86, 6.036, 4.389], [0.628, 9.635, 0.291], [9.089, 8.317, 1.198], [10.045, 5.477, 2.114], [8.198, 9.085, 3.831], [10.158, 3.589, 0.071], [7.632, 2.32, 9.076], [4.839, 6.426, 0.861], [7.261, 6.563, 3.071], [8.975, 4.631, 4.803], [0.978, 4.076, 6.507], [1.793, 1.641, 10.337]], "Hf": [[4.751, 3.068, 0.272], [2.563, 8.831, 5.495], [1.542, 9.929, 8.434], [1.25, 6.572, 0.37], [4.477, 8.499, 8.683], [6.63, 0.453, 2.581], [5.389, 10.778, 5.815], [6.968, 7.324, 6.529], [6.532, 4.094, 5.817]], "O": [[7.669, 9.146, 2.158], [8.191, 5.447, 6.303], [4.399, 1.182, 6.791], [1.772, 2.515, 5.946], [5.566, 8.818, 6.918], [3.794, 3.808, 2.164], [0.096, 8.072, 1.439], [10.451, 5.494, 0.279], [7.571, 7.656, 4.573], [8.003, 7.993, 10.71], [2.563, 8.293, 7.514], [9.659, 6.38, 8.582], [8.436, 1.192, 3.093], [0.78, 6.014, 6.211], [6.151, 2.541, 9.945], [0.082, 8.775, 7.659], [4.713, 3.785, 4.867], [5.649, 2.141, 1.995], [1.283, 7.731, 4.087], [0.987, 5.58, 2.29], [4.071, 9.783, 4.791], [4.22, 6.436, 8.215], [6.862, 6.33, 8.519], [10.135, 5.587, 3.943], [3.222, 1.448, 0.473], [5.319, 4.14, 7.477], [3.211, 1.265, 3.283], [6.148, 9.626, 9.443], [7.155, 0.242, 6.9], [7.205, 10.35, 4.471], [2.556, 4.449, 7.32], [5.806, 1.373, 4.397], [2.238, 2.103, 8.697], [8.771, 6.774, 2.104], [9.754, 1.725, 0.581], [0.991, 3.21, 10.616], [5.549, 5.04, 0.048], [5.947, 7.118, 2.01], [3.65, 4.037, 9.778], [0.918, 0.115, 10.09], [9.886, 9.338, 3.595], [7.74, 2.983, 7.417], [1.768, 10.071, 1.642], [1.468, 10.188, 4.272], [7.378, 5.047, 3.895], [3.14, 6.273, 1.345], [5.727, 6.005, 5.814], [10.211, 3.861, 5.938], [8.922, 3.476, 9.657], [3.469, 7.139, 5.304], [8.063, 3.048, 4.899], [9.768, 9.865, 0.434], [1.927, 0.015, 6.738], [4.795, 7.791, 10.622], [10.05, 0.71, 5.736], [2.321, 4.974, 4.349], [8.11, 8.59, 7.873], [0.311, 4.082, 8.19], [1.687, 5.843, 9.5], [1.162, 8.329, 10.074], [3.391, 10.021, 9.174], [7.224, 0.138, 0.661], [0.222, 1.898, 3.216], [8.317, 0.619, 9.215], [9.546, 3.81, 1.842], [4.907, 10.273, 1.75]], "Ti": [[0.637, 9.083, 3.068], [4.482, 2.528, 3.462], [5.173, 5.136, 8.96]], "Zr": [[0.856, 1.099, 4.835], [3.764, 5.372, 6.026], [0.687, 6.963, 8.016], [6.212, 9.078, 0.54], [9.289, 4.417, 7.821], [8.236, 1.153, 5.355]]}}, "structure_relaxed_by_dft": {"cubic_cell_side_angstrom": 10.875, "positions_angstrom": {"Al": [[8.795, 0.385, 0.02], [2.61, 5.009, 2.57], [7.439, 10.125, 8.344], [8.219, 7.251, 9.125], [2.805, 1.594, 7.112], [3.25, 0.195, 1.796], [9.639, 2.145, 2.314], [1.951, 4.001, 9.043], [0.845, 6.012, 4.368], [0.608, 9.592, 0.279], [9.04, 8.318, 1.232], [9.975, 5.482, 2.098], [8.172, 9.072, 3.861], [10.094, 3.581, 0.071], [7.605, 2.279, 9.005], [4.806, 6.404, 0.862], [7.207, 6.564, 3.074], [8.939, 4.617, 4.77], [0.985, 4.058, 6.469], [1.773, 1.638, 10.309]], "Hf": [[4.746, 3.029, 0.28], [2.538, 8.81, 5.482], [1.537, 9.926, 8.388], [1.222, 6.538, 0.359], [4.456, 8.46, 8.649], [6.62, 0.447, 2.613], [5.399, 10.729, 5.814], [6.957, 7.271, 6.525], [6.498, 4.058, 5.74]], "O": [[7.608, 9.15, 2.196], [8.165, 5.405, 6.278], [4.436, 1.197, 6.796], [1.821, 2.526, 5.915], [5.559, 8.772, 6.896], [3.751, 3.774, 2.136], [0.086, 8.031, 1.415], [10.377, 5.481, 0.264], [7.548, 7.632, 4.577], [7.984, 7.99, 10.688], [2.575, 8.267, 7.506], [9.648, 6.348, 8.546], [8.421, 1.18, 3.114], [0.772, 5.985, 6.184], [6.133, 2.526, 9.88], [0.125, 8.764, 7.503], [4.673, 3.782, 4.819], [5.62, 2.133, 2.0], [1.282, 7.696, 4.067], [0.954, 5.544, 2.266], [4.054, 9.763, 4.795], [4.229, 6.396, 8.174], [6.862, 6.275, 8.509], [10.076, 5.604, 3.924], [3.207, 1.439, 0.475], [5.332, 4.098, 7.438], [3.14, 1.254, 3.286], [6.12, 9.592, 9.413], [7.153, 0.221, 6.917], [7.201, 10.34, 4.52], [2.549, 4.448, 7.311], [5.752, 1.368, 4.38], [2.222, 2.076, 8.666], [8.71, 6.772, 2.105], [9.699, 1.749, 0.588], [0.976, 3.21, 10.582], [5.519, 5.009, 0.065], [5.903, 7.115, 2.01], [3.64, 3.997, 9.736], [0.889, 0.118, 10.055], [9.847, 9.289, 3.556], [7.771, 2.867, 7.316], [1.77, 10.007, 1.615], [1.466, 10.145, 4.232], [7.32, 5.044, 3.884], [3.108, 6.241, 1.337], [5.703, 5.974, 5.795], [10.184, 3.83, 5.882], [8.864, 3.464, 9.601], [3.447, 7.122, 5.27], [8.037, 3.042, 4.822], [9.727, 9.859, 0.492], [1.969, 0.023, 6.684], [4.758, 7.763, 10.587], [10.1, 0.729, 5.68], [2.291, 4.942, 4.325], [8.097, 8.534, 7.872], [0.31, 4.022, 8.149], [1.684, 5.814, 9.464], [1.096, 8.297, 9.988], [3.37, 9.99, 9.159], [7.179, 0.155, 0.672], [0.248, 1.94, 3.161], [8.315, 0.598, 9.198], [9.467, 3.82, 1.845], [4.876, 10.245, 1.775]], "Ti": [[0.642, 9.039, 3.046], [4.438, 2.51, 3.452], [5.15, 5.073, 8.929]], "Zr": [[0.948, 1.135, 4.751], [3.747, 5.364, 5.997], [0.702, 6.96, 7.976], [6.166, 9.067, 0.551], [9.268, 4.386, 7.778], [8.271, 1.184, 5.424]]}}, "run_times": ["melt and quench on the learned potential PET-MAD-S 1.6, 6 runs (99 to 104 atoms): 4,890 to 5,339 s each on 4 vCPUs (AMD EPYC).", "r²SCAN+rVV10 relaxation in VASP, 6 runs (99 to 104 atoms): 303 to 604 s each on 16 vCPUs (AMD EPYC, Intel Xeon).", "r²SCAN response to a field in VASP, 4 runs (99 to 104 atoms): 1,067 to 2,091 s each on 16 vCPUs (AMD EPYC, Intel Xeon).", "r²SCAN+rVV10 force constants in VASP, 4 runs (99 to 104 atoms): 626 to 779 s each on 16 vCPUs (AMD EPYC, Intel Xeon).", "r²SCAN+rVV10 elastic constants in VASP, 6 runs (99 to 104 atoms): 757 to 1,474 s each on 16 vCPUs (AMD EPYC, Intel Xeon).", "HSE06 levels in VASP, 4 runs (99 to 104 atoms): 141 to 183 s each on 16 vCPUs (AMD EPYC, Intel Xeon).", "r²SCAN optical spectrum in VASP, 4 runs (99 to 104 atoms): 536 to 1,330 s each on 16 vCPUs (AMD EPYC, Intel Xeon)."]}